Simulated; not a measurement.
{"formula": "CsPuVS4", "space_group": "P2_1/m", "property": "band gap", "method": {"name": "HSE06, without phonons or spin–orbit coupling", "program": "dft", "known_error": "We have no test on such magnets, and in our tests on four magnetic dioxides of actinides HSE06 missed the measured gap by 0.3 eV on average."}, "notes": ["The least direct gap is taken within one spin.", "HSE06's band edges were sought on its k-mesh, at points where the ground state's bands lie at or near their edges, and where its own levels pointed to a narrower gap. So a place that symmetry doesn't fix is usually taken from those bands, and is only rough.", "HSE06 can open a false gap in a magnetic chalcogenide, pnictide or intermetallic compound of V, Cr, Fe, Co or Ni that is really a metal, or make a real gap far too wide: in one of our tests three times the measured one.", "HSE06 with spin–orbit coupling isn't set up here for magnets.", "Spin–orbit coupling, which is left out, splits a partly filled f shell, and may change this gap markedly.", "Coordinates of k are in the reciprocal axes of the conventional cell.", "The remaining notes are on the crystal's structure and ground state.", "A partly filled 5f shell has several states in r²SCAN, and a calculation can end in one that is up to 0.1 eV per atom above the lowest, with another gap and another ranking of the magnetic orders.", "r²SCAN puts the filled 5f levels of plutonium too high and the empty ones too low, which can close a gap, and then makes its magnetic order unreliable.", "Without a U, r²SCAN+rVV10 can turn an insulating sulfide or selenide with moments into a metal, as r²SCAN did GaV₄S₈ in our tests, though most such metals had no gap in HSE06 either.", "r²SCAN+rVV10 can give a metal moments that are too large, or that the real one lacks, and can choose the wrong order."], "caution": "Some of these results are doubtful; see the notes after them.", "structure": {"cell": {"a": 6.484, "b": 6.56, "c": 9.431, "beta": 109.2}, "sites": [["Cs", "2e", 0.2309, 0.25, 0.4396], ["Pu", "2e", 0.2674, 0.25, 0.9551], ["V", "2e", 0.7153, 0.25, 0.8332], ["S", "2e", 0.9195, 0.25, 0.689], ["S", "2e", 0.9198, 0.25, 0.0684], ["S", "4f", 0.4864, 0.5063, 0.7979]], "relaxed_in": "r²SCAN+rVV10", "starting_structure": "a calculated one from the Alexandria database"}, "values": {"band_gap_eV": 1.41, "gap_type": "indirect", "valence_top_at": "near k = (0.23, 0, −0.32)", "conduction_bottom_at": "zone-boundary point k = (0, 0, 0.5)", "least_direct_gap_eV": 1.44, "least_direct_gap_at": "near k = (0.23, 0, −0.32)", "band_gap_with_spin_orbit_eV": null}, "ground_state": {"method": "r²SCAN+rVV10", "program": "dft", "energy_above_hull_meV_per_atom": 57, "band_gap_eV": 0.0, "band_gap_with_spin_orbit_eV": 0.0, "magnetic_order": "ferromagnetic", "kind_of_order_is_decided_in_this_method": false}, "notes_on_the_results": {"notes": ["Both edges belong to the majority spin.", "HSE06's state is the lower of two that were found with the d or f orbitals filled differently, by 5 meV per atom.", "The structure was relaxed as a metal's, since r²SCAN+rVV10 leaves it no gap.", "The remaining notes are on the crystal's structure and ground state.", "The ground state's moments on plutonium are the spins alone, without the orbital moments that spin–orbit coupling brings. The real moments on plutonium, and their order, may be quite different, or they may vanish.", "The magnetic order is undecided, since the lowest states are too close to rank with confidence."]}, "run_times": {"this_property": ["HSE06 single point with band energies (14 atoms, 36 k-points, bands at 13 k-points, spin-polarised): 36 min on 16 vCPUs (Intel Xeon).", "HSE06 single point with band energies (14 atoms, 36 k-points, bands at 13 k-points, spin-polarised): 26 min on 32 vCPUs (Intel Xeon).", "PBEsol+U single point, 2 runs (14 atoms, 12 k-points, spin-polarised): 25 to 52 s each on 4 vCPUs (Intel Xeon).", "PBEsol+U search for the lowest filling of the orbitals (14 atoms, 12 k-points, spin-polarised, light settings): 5.8 min on 4 vCPUs (Intel Xeon).", "Together these used 24 vCPU-hours."]}}